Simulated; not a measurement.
{"formula": "Mg2MnPd5", "space_group": "Pbam", "property": "Bader charges", "method": {"name": "r²SCAN, with Bader's analysis of the density", "program": "our DFT code", "known_error": "In our tests on over 100 crystals, our DFT code's and VASP's mean charges of an element differed by 0.01 e in the median, and by about 0.3 e at most, in perchlorates, where our DFT code's match a calculation with all the electrons."}, "notes": ["Sites are numbered by element in the order of the structure's list, and are given only where an element's atoms differ by 0.05 e or more.", "A Bader charge is not an oxidation state: in a salt it's usually smaller, and in an alloy it also counts how the atoms share the space.", "Our own script averages the atoms' charges, and gives any maximum of the density on a bond between two like atoms of a non-metal or metalloid to those atoms.", "Electrons between the atoms, as in an electride, count as an atom's unless the density has a maximum there.", "The remaining notes are on the crystal's structure and ground state.", "r²SCAN can give a metal moments that are too large, or that the real one lacks, and can choose the wrong order."], "values": {"mean_charges_e": {"Mg": 1.6, "Mn": 0.82, "Pd": -0.8}, "charges_of_unlike_sites_e": {"Pd1": -0.83, "Pd2": -0.88, "Pd3": -0.71}, "mean_basin_volumes_Å3": {"Mg": 5.4, "Mn": 11.5, "Pd": 19.9}}, "structure": {"cell": {"a": 5.446, "b": 10.67, "c": 4.194}, "sites": [["Mg", "4g", 0.1744, 0.3628, 0], ["Mn", "2b", 0, 0, 0.5], ["Pd", "2d", 0, 0.5, 0.5], ["Pd", "4g", 0.1846, 0.1108, 0], ["Pd", "4h", 0.0895, 0.7576, 0.5]], "relaxed_in": "r²SCAN", "starting_structure": "a calculated one from the Alexandria database"}, "ground_state": {"method": "r²SCAN", "program": "our DFT code", "energy_above_hull_meV_per_atom": 8, "magnetic_order": "antiferromagnetic"}, "run_times": {"this_property": ["Our DFT code, r²SCAN single point with Bader charges (16 atoms, 378 k-points, spin-polarised): 75 s on 16 vCPUs (AMD EPYC)."]}}